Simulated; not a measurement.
{"formula": "BiTeO4", "space_group": "C2/c", "property": "plasma frequency and Fermi velocity", "method": {"name": "r²SCAN", "program": "The DFT code and BoltzTraP2 26.3.1", "known_error": "In our tests on 28 metals, its plasma frequencies missed the measured ones by 13% in the median and were mostly too high, most of all in the magnets Fe and FeSn, at 1.7 and 2.6 times the measured."}, "notes": ["BoltzTraP2 interpolated the bands from 391 irreducible k-points. The sums over the Fermi surface are at 300 K, without spin–orbit coupling. The plasma frequency is Drude's, unscreened. All electrons are taken to have one mean free path λ, which isn't calculated. Correlations that make electrons heavier are left out."], "values": {"plasma_frequency_eV": 2.43, "rms_fermi_velocity_1e5_m_per_s": 4.48, "resistivity_times_mean_free_path_1e-16_ohm_m2": 41.5, "lowest_plasma_frequency_eV": 1.34, "highest_plasma_frequency_eV": 3.24, "resistivity_times_mean_free_path_along_best_axis_1e-16_ohm_m2": 23.1, "resistivity_times_mean_free_path_along_worst_axis_1e-16_ohm_m2": 104}, "structure": {"cell": {"a": 12.359, "b": 5.041, "c": 5.734, "beta": 102.97}, "sites": [["Bi", "4e", 0, 0.2216, 0.25], ["Te", "4c", 0.25, 0.25, 0], ["O", "8f", 0.0953, 0.0844, 0.9631], ["O", "8f", 0.1918, 0.51, 0.214]], "relaxed_in": "r²SCAN", "starting_structure": "a calculated one from the Alexandria database"}, "ground_state": {"method": "r²SCAN", "program": "dft", "energy_above_hull_meV_per_atom": 135, "magnetic_order": "none"}, "notes_on_the_results": {"notes": ["The plasma frequency is 3.24 eV along c, 2.32 along b and 1.34 normal to the bc plane, with a root mean square of 2.43. On their own k-mesh, these sums have 0.16 states per eV and atom at the Fermi level.", "The resistivity times λ is 23.1 × 10⁻¹⁶ Ω m² along c, 51.4 along b and 104 normal to the bc plane, with a harmonic mean of 41.5.", "The remaining notes are on the crystal's structure and ground state.", "The crystal lies 135 meV per atom above another structure of this formula, one from the Materials Project in space group Cc."]}, "run_times": {"this_property": ["r²SCAN single point with band energies, 3 runs (12 atoms, 288 k-points): from 11 s (bands at 137 k-points) to 15 s (bands at 320 k-points) on 16 vCPUs (AMD EPYC), summing to 38 s.", "BoltzTraP2, band interpolation and Boltzmann transport, 2 runs (12 atoms, 2 bands): 3 s (137 irreducible k-points) and 3 s (391 irreducible k-points) on 4 vCPUs (AMD EPYC).", "Together these used 11 vCPU-minutes."]}}